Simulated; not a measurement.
{"formula": "Ba2Cu2F7", "space_group": "P-1", "property": "refractive index and optical absorption", "method": {"name": "r²SCAN by independent particles, moved to HSE06's gap, without excitons, local fields, phonons or spin–orbit coupling", "program": "dft", "known_error": "We have no test on magnets, and in our tests on 54 other crystals with direct gaps over 1.2 eV, it missed the refractive index measured below the gap by 3% on average."}, "notes": ["The onsets share the error of HSE06's gap. In our tests on 44 magnetic insulators of 3d metals, HSE06 missed the measured gap, mostly an edge of absorption, by 0.7 eV on average, and was usually too wide.", "Coordinates of k are in the reciprocal axes of the conventional cell.", "The remaining notes are on the crystal's structure and ground state.", "r²SCAN can choose the wrong magnetic order, or give one to a crystal that really has none."], "caution": "Some of these results are doubtful; see the notes after them.", "values": {"refractive_index_at_long_wavelengths": 2.06, "electronic_permittivity": 4.58, "refractive_index_at_589_nm": 1.46, "refractive_index_at_589_nm_by_polarisation": {"at 36° from a": 1.2, "perpendicular to the ac plane": 1.57, "at 44° from c": 1.6}, "birefringence_at_long_wavelengths": 1.301, "birefringence_at_589_nm": 0.403, "abbe_number": null, "onset_of_direct_absorption_at_1_per_μm_eV": 0.72, "onset_above_band_gap_eV": 0.01, "onset_of_direct_absorption_at_10_per_μm_eV": 0.76, "direct_absorption_at_589_nm_per_μm": 0.024, "efficiency_of_an_ideal_solar_cell_0.5_μm_thick_by_direct_absorption_percent": 4.0}, "structure": {"cell": {"a": 4.972, "b": 6.151, "c": 6.78, "alpha": 66.16, "beta": 82.35, "gamma": 82.39}, "sites": [["Ba", "2i", 0.2486, 0.6157, 0.2322], ["Cu", "2i", 0.2353, 0.9962, 0.6401], ["F", "1a", 0, 0, 0], ["F", "2i", 0.0558, 0.7784, 0.5571], ["F", "2i", 0.3257, 0.297, 0.6411], ["F", "2i", 0.4785, 0.7509, 0.8307]], "relaxed_in": "r²SCAN", "starting_structure": "a calculated one from the Alexandria database"}, "ground_state": {"method": "r²SCAN", "program": "dft", "energy_above_hull_meV_per_atom": 135, "magnetic_order": "ferromagnetic", "kind_of_order_is_decided_in_this_method": false}, "notes_on_the_results": {"notes": ["Every transition is moved up by 0.48 eV, which makes the least direct gap 0.72 eV, as in HSE06. That is also its band gap.", "The transition across r²SCAN's least direct gap, at a point near k = (0.22, 0.55, 0.27), is weak: its Kane energy 2|p|²/m is 0.03 eV, as a mean over polarisations. No transition at that point up to 3.0 eV higher has a mean Kane energy of 1 eV. But absorption is strong just above that gap, so the transition across the least direct gap doesn't describe the edge.", "Some polarisation reaches 1 per μm at 0.72 eV, but from 2.65 to 4.47 eV none does, and only at 4.60 eV do they all. The first polarisation lies at 41° from a and the last at 26° from c, 37° apart. In between, the strongest absorption falls back to 0.00 per μm, at 1.08 eV.", "Up to 8 eV, the mean ε₂, smoothed by 0.1 eV, has peaks of 9.3 at 0.8 eV, 1.0 at 5.7 eV and 0.78 at 6.5 eV.", "Light of 589 nm lies above the direct gap, so the index there is the real part of a complex one, which we haven't tested and which can change fast with the wavelength. The mean index rises by 0.1165 from 656 to 486 nm, for an Abbe number of 3.9, which doesn't count, since the crystal absorbs at or near those wavelengths.", "The mean indices, the absorption, its onsets and the efficiency are from n and k averaged over the three principal polarisations, whose permittivities are the eigenvalues of the complex tensor. The electronic permittivity is the mean of those eigenvalues in the static limit, and so needn't be the mean index squared. At 589 nm the three polarisations have indices of 1.20, 1.57 and 1.60, and coefficients 4πk/λ of 0.01, 0.04 and 0.02 per μm. The onsets that are given for single polarisations are for linear ones, which needn't be these. Where the polarisations differ much, a real film or powder can be far from their mean, depending on its grains' size and orientation.", "Sunlight (AM1.5G) offers 59.8 mA/cm² above the band gap of 0.72 eV, of which a film 500 nm thick on a mirror, with no reflection at its front, absorbs 11.0. With only the radiative loss of a perfect absorber with that gap, a film's efficiency would be 4.0%. That is as uncertain as the absorption near the edge.", "At photon energies where a polarisation has a negative ε₁ and an ε₂ under 0.05, it reflects light and hardly absorbs it, so its k counts as zero in the absorption, the onsets and the efficiency. That holds for a uniform film, and for these smeared lines, which have no far tails. Lines with tails could absorb much of that light, and so could a film of very fine grains, unless all three ε₁ are negative. Counting that k would raise the efficiency from 4.0 to 12.1%. Part of the solar current comes from photon energies at which a polarisation has a negative ε₁, and a flat face would reflect over 90% of its light. Leaving those k out would lower the efficiency from 4.0 to 3.1%.", "The shift exceeds the gap that it corrects, so the strength of the absorption near the edge is uncertain. Where that absorption is strong, the index is uncertain too, even at long wavelengths. In a magnet one shift for all transitions is crude, and those within an ion's own shell, which colour many such crystals, are missing.", "The remaining notes are on the crystal's structure and ground state.", "The magnetic order is undecided, since the lowest states are too close to rank with confidence.", "Without a U, the gap in r²SCAN of a compound with moments on an open d shell can be several times too narrow."]}, "run_times": {"this_property": ["HSE06 single point with band energies, 3 runs (11 atoms, 45 k-points, spin-polarised): from 36 s (bands at 14 k-points) to 58 s (bands at 10 k-points) on 16 vCPUs (AMD EPYC), summing to 2.2 min.", "PBEsol+U single point, 2 runs (11 atoms, 18 k-points, spin-polarised): 7 to 8 s each on 4 vCPUs (AMD EPYC).", "PBEsol+U search for the lowest filling of the orbitals (11 atoms, 18 k-points, spin-polarised, light settings): 26 s on 4 vCPUs (AMD EPYC).", "r²SCAN single point with independent-particle optics (11 atoms, 240 k-points, 103 bands, k·p interpolation between the k-points, spin-polarised): 52 s on 16 vCPUs (AMD EPYC).", "r²SCAN single point with independent-particle optics (11 atoms, 240 k-points, 1 k-point for the optics, 24 empty bands, spin-polarised): 46 s on 16 vCPUs (AMD EPYC).", "Together these used 64 vCPU-minutes."]}}